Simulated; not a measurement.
{"formula": "Cu4In3AlSe8", "space_group": "P1", "property": "refractive index and optical absorption", "method": {"name": "r²SCAN by independent particles, moved to HSE06's gap, without excitons, local fields, phonons or spin–orbit coupling", "program": "dft", "known_error": "In our tests on 54 crystals with direct gaps over 1.2 eV, it missed the refractive index measured below the gap by 3% on average, while Abbe numbers were about a quarter too high, and absorption near the edge was often only half the measured."}, "notes": ["The onsets share the error of HSE06's gap. In our tests on 80 compounds of Cu or Ag, HSE06 missed the measured gap by 0.35 eV on average, and was usually too narrow.", "The remaining notes are on the crystal's structure and ground state.", "r²SCAN puts Cu's and Ag's filled d levels too high, so such a compound's gap is typically 0.6 to 1.1 eV too narrow, and can close."], "caution": "Some of these results are doubtful; see the notes after them.", "structure": {"cell": {"a": 5.749, "b": 7.049, "c": 10.761, "alpha": 90.12, "beta": 74.51, "gamma": 65.94}, "sites": [["Cu", "1a", 0, 0, 0], ["Cu", "1a", 0.1216, 0.1317, 0.6359], ["Cu", "1a", 0.4911, 0.5154, 0.5113], ["Cu", "1a", 0.6203, 0.6337, 0.1257], ["In", "1a", 0.2436, 0.2579, 0.2559], ["In", "1a", 0.3764, 0.3822, 0.8757], ["In", "1a", 0.8658, 0.8826, 0.3855], ["Al", "1a", 0.7485, 0.7571, 0.7556], ["Se", "1a", 0.0646, 0.8212, 0.5824], ["Se", "1a", 0.192, 0.929, 0.1792], ["Se", "1a", 0.3131, 0.0494, 0.815], ["Se", "1a", 0.4141, 0.2142, 0.461], ["Se", "1a", 0.5906, 0.3169, 0.0656], ["Se", "1a", 0.7085, 0.4501, 0.6821], ["Se", "1a", 0.7719, 0.5723, 0.317], ["Se", "1a", 0.912, 0.7076, 0.9435]], "relaxed_in": "r²SCAN", "starting_structure": "a calculated one from the Materials Project"}, "values": {"refractive_index_at_long_wavelengths": 2.87, "electronic_permittivity": 8.26, "refractive_index_at_589_nm": 3.11, "refractive_index_at_589_nm_by_polarisation": {"at 33° from b": 3.07, "at 42° from c": 3.13, "at 9° from a": 3.13}, "birefringence_at_long_wavelengths": 0.031, "birefringence_at_589_nm": 0.068, "abbe_number": null, "onset_of_direct_absorption_at_1_per_μm_eV": 1.12, "onset_above_band_gap_eV": 0.04, "onset_of_direct_absorption_at_10_per_μm_eV": 2.24, "direct_absorption_at_589_nm_per_μm": 8.6, "efficiency_of_an_ideal_solar_cell_0.5_μm_thick_by_direct_absorption_percent": 31.2}, "ground_state": {"method": "r²SCAN", "program": "dft", "energy_above_hull_meV_per_atom": 3, "magnetic_order": "none"}, "notes_on_the_results": {"notes": ["Every transition is moved up by 0.75 eV, which makes the least direct gap 1.08 eV, as in HSE06. That is also its band gap.", "The transition across r²SCAN's least direct gap, at Γ, is allowed: its Kane energy 2|p|²/m is 1.66 eV, as a mean over polarisations. Another strong transition lies only 0.05 eV higher, and isn't counted.", "The polarisations' onsets lie close together: their spread, from where one reaches 1 per μm to where all do, is 0.05 eV.", "Up to 8 eV, the mean ε₂, smoothed, has peaks of 7.0 at 2.8 eV, 8.9 at 5.5 eV and 9.0 at 7.4 eV.", "Light of 589 nm lies above the direct gap, so the index there is the real part of a complex one, which we haven't tested and which can change fast with the wavelength. The mean index rises by 0.2672 from 656 to 486 nm, for an Abbe number of 7.9, which doesn't count, since the crystal absorbs at or near those wavelengths.", "Sunlight (AM1.5G) offers 44.7 mA/cm² above the band gap of 1.08 eV, of which a film 500 nm thick on a mirror, with no reflection at its front, absorbs 43.3. With only the radiative loss of a perfect absorber with that gap, a film's efficiency would be 31.2%. That is as uncertain as the absorption near the edge.", "The shift exceeds the gap that it corrects, so the strength of the absorption near the edge is uncertain."]}, "run_times": {"this_property": ["HSE06 single point (16 atoms, 48 k-points): 54 s on 32 vCPUs (AMD EPYC).", "r²SCAN single point with independent-particle optics, 2 runs (16 atoms, 90 k-points): 46 s (1 k-point for the optics, 21 empty bands) and 26 min (71 empty bands) on 16 vCPUs (AMD EPYC).", "Together these used 7.6 vCPU-hours."]}}